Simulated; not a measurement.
{"formula": "Cu2Ga2Al", "space_group": "Pmmn", "property": "Bader charges", "method": {"name": "r²SCAN, with Bader's analysis of the density", "program": "our DFT code", "known_error": "In our tests on over 100 crystals, our DFT code's and VASP's mean charges of an element differed by 0.01 e in the median, and by about 0.3 e at most, in perchlorates, where our DFT code's match a calculation with all the electrons."}, "notes": ["Sites are numbered by element in the order of the structure's list, and are given only where an element's atoms differ by 0.05 e or more.", "A Bader charge is not an oxidation state: in a salt it's usually smaller, and in an alloy it also counts how the atoms share the space.", "Our own script averages the atoms' charges, and gives any maximum of the density on a bond between two like atoms of a non-metal or metalloid to those atoms.", "Electrons between the atoms, as in an electride, count as an atom's unless the density has a maximum there."], "values": {"mean_charges_e": {"Cu": -0.85, "Ga": 0.1, "Al": 1.51}, "charges_of_unlike_sites_e": {"Cu1": -0.8, "Cu2": -0.9, "Ga1": 0.16, "Ga2": 0.04}, "mean_basin_volumes_Å3": {"Cu": 16.0, "Ga": 16.2, "Al": 8.9}}, "structure": {"origin_choice": 2, "cell": {"a": 4.133, "b": 4.168, "c": 8.501}, "sites": [["Cu", "2a", 0.25, 0.25, 0.0038], ["Cu", "2a", 0.25, 0.25, 0.3359], ["Ga", "2b", 0.25, 0.75, 0.4978], ["Ga", "2b", 0.25, 0.75, 0.8223], ["Al", "2b", 0.25, 0.75, 0.1778]], "relaxed_in": "r²SCAN", "starting_structure": "a calculated one from the Alexandria database"}, "ground_state": {"method": "r²SCAN", "program": "our DFT code", "energy_above_hull_meV_per_atom": 35, "magnetic_order": "none"}, "notes_on_the_results": {"notes": ["The remaining notes are on the crystal's structure and ground state.", "The crystal's relaxation began in space group P2_1/m with 10 atoms in the primitive cell, and ended within 0.03 Å of the higher symmetry of space group Pmmn."]}, "run_times": {"this_property": ["Our DFT code, r²SCAN single point with Bader charges (10 atoms, 576 k-points): 22 s on 16 vCPUs (AMD EPYC)."]}}